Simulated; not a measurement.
{"formula": "InCl3", "space_group": "C2/m", "property": "relaxed structure and ground state", "method": {"name": "rVV10", "program": "VASP 6.6.1", "in_general": "The crystal is relaxed with density functional theory in VASP, a plane-wave PAW code, using rVV10, a nonlocal van der Waals functional, with spin. DFT starts from a learned potential's guess (PET-MAD or PET-OMat) where that lies near the starting structure, and from the starting structure too where the guess goes far. A few collinear magnetic orders are tried wherever a moment survives, and the relaxation keeps the starting symmetry unless such an order lowers it. All this is at 0 K, for perfectly ordered crystals, without zero-point energy, spin–orbit coupling or a Hubbard U. VASP gives the energies, forces and stresses, and our own optimiser moves the atoms and the cell, with the stress corrected for the finite cutoff."}, "values": {"volume_Å3_per_atom": 26.78, "density_g_per_cm3": 3.43, "formation_energy_eV_per_atom": -1.279, "band_gap_eV": 2.96, "least_direct_gap_eV": 3.01, "magnetic_order": "none"}, "structure": {"cell": {"a": 6.498, "b": 11.234, "c": 6.244, "beta": 109.92}, "sites": [["In", "4g", 0, 0.1664, 0], ["Cl", "4i", 0.2309, 0, 0.2525], ["Cl", "8j", 0.2455, 0.1736, 0.7528]], "relaxed_in": "rVV10", "starting_structure": "a calculated one from the Materials Cloud three-dimensional crystals database, as copied in the data set Massive Atomic Diversity", "before_relaxation": {"space_group": "C2/m", "cell": {"a": 6.454, "b": 11.174, "c": 6.597, "beta": 108.52}, "sites": [["In", "4g", 0, 0.1666, 0], ["Cl", "4i", 0.2167, 0, 0.2319], ["Cl", "8j", 0.2466, 0.1786, 0.7694]]}}, "notes_on_the_results": {"notes": ["Relaxed InCl₃: space group C2/m, 8 atoms in the primitive cell, 26.78 Å³ per atom, 3.43 g/cm³", "Neighbours: In has 6 Cl at 2.57 Å [InCl₆ octahedron, angles 86 to 92°]. Cl1 has 2 In at 2.57 Å (93° apart). Cl2 has 2 In at 2.57 Å (94° apart). The shortest In–In distance is 3.74 Å.", "The strongest bonds, judged by their lengths, form layers, and the shortest contact between those is Cl–Cl at 3.61 Å.", "Formation energy: −1.279 eV per atom, from fcc In (space group Fm-3m, not its usual form) and Cl₂ molecules.", "Magnetism: no moments survive from a start with parallel spins.", "Band gap (rVV10): 2.96 eV, indirect, from the zone-boundary point k = (0, 1, 0) to Γ. The least direct gap is 3.01 eV, at Γ. Here k is in the reciprocal axes of the conventional cell."]}, "run_times": {"this_calculation": ["VASP, rVV10 single point (8 atoms, 3×3×3 k-mesh, spin-polarised, light settings): 46 s on 16 vCPUs (Intel Xeon).", "The learned potential PET-OMat, finite-difference Hessian to precondition DFT's relaxation, 2 runs (8 atoms): 15 s each on 4 vCPUs (Intel Xeon).", "VASP, rVV10 relaxation, 2 runs (8 atoms): 2.9 min (3×3×3 k-mesh, 5 steps) and 3.2 min (96 k-points, 3 steps) on 16 vCPUs (AMD EPYC).", "VASP, rVV10 single point with band energies (8 atoms, 40 k-points, bands at 139 k-points): 1.9 min on 16 vCPUs (AMD EPYC).", "Together these used 2.4 vCPU-hours."]}}